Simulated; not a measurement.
{"what": "The passage of one Ru atom through monolayer 1H-WS₂ with one S vacancy in the upper face.", "series": ["Metals through monolayer 1H-WS₂ with one S vacancy in the upper face (the metal changes)", "Ru through openings in monolayer 1H-WS₂ (the opening changes)", "Ru through sheets with one chalcogen vacancy in the upper face (the sheet changes)"], "method": "Plane-wave PAW DFT in our DFT code, with a smooth cutoff about 450 eV, Gaussian smearing of 0.01 eV, a dipole correction and a search for lower electronic states at each minimum and top. Structures, and every value that names no other method, are from r²SCAN+rVV10 on Γ alone, at its own lattice constant. The values of HSE06+rVV10, rev-vdW-DF2, RPBE are single points at those structures, and not their own minima or saddles. HSE06's rVV10 has our DFT code's own fitted damping. RPBE has no dispersion. Each value under energies includes the change that r²SCAN+rVV10 gave on a Γ-centred 3×3 k-mesh. The periodic cell is neutral, with one guest, and the sheet free-standing, with no substrate, metal film or field. Energies are static, with no zero-point or thermal terms, and with collinear spin and no spin–orbit coupling.", "search": "The learned potential PET-MAD-S 1.6 proposed the structures: it dropped the atom on up to ten spots of each face (or of one, where they're alike) and put it at 16 random places in the sheet, all within 2.4 Å of the defect's middle, and relaxed 14 ways through, of which 3 had their minima relaxed in DFT. The minima and tops given here were then relaxed in r²SCAN+rVV10, with every atom free and the cell fixed, the tops by a climbing elastic band. The atom was also dropped into the widest channel in r²SCAN+rVV10 itself. The path is the lowest over all those hops, which may be joined through copies by symmetry. Hops that looked far lower than the highest weren't climbed. No path was tried on which the atom stays behind in place of one of the sheet's, so a lower route may exist.", "lab_check": "The barriers are unchecked, as we found no measured one for a metal's passage through a known opening. Against related measurements, mostly on supported sheets or bulk crystals, r²SCAN+rVV10 missed two of our marks. Taking a top under the free atom's energy plus 0.3 eV as passable, it gave 4 of 5 reported outcomes (3 of them inferred with DFT's help), but not the only one that was blocked, Au at bilayer silica. For K on graphene it gave a binding 46% (0.46 eV) stronger, and a height just over 7% lower, than those on graphite, against marks of 25% and 7%. It met our marks on 6 bond lengths in graphene's holes (1.2% off on average; 4 are EXAFS fits of N-doped carbon powders) and on adatoms' sites and magnetism (5 of 6 right, but not Co's site).", "known_errors": "The search can miss a lower path or minimum. A second one, with other random starts and twice the effort, moved 5 of 58 random cases' barriers by over 0.1 eV: one down by 0.4 eV (53%), and four up by 8 to 14%. Another learned potential led DFT to a barrier over 0.1 eV lower in 2 of 27 (by 4 to 5%), and to such a deeper minimum in 1 of 28 (by 7% of its binding). Cells about twice as large moved 10 barriers by 0.05 eV on average (1.5% of their mean, but 45% of the smallest), and their binding energies by up to 7%, though the cases that depend most on the k-mesh weren't among them. In 4 cases VASP, on the same structures, differed by up to 0.02 eV in the barrier (at most 8%) and up to 0.13 eV in the binding energy (29% of that one).", "definitions": "A minimum counts if the guest has pulled none of the sheet's atoms from its place and lies within 3.2 Å of the defect's axis, or else only where no other was found. A landing is the lowest such one that an atom dropped from that side relaxed into, which can lie within the sheet, or at which the proposed paths stopped at over 2.1 Å from the middle on that side, if the way from there has the same top. A barrier is the path's top over that landing, so it leaves out the energy to get away again afterwards. The binding energy is the free atom's and the empty sheet's, less that of the deepest minimum that counts, which needn't lie on the path. A height is over the sheet's middle plane, as that lies about the atom. The solid metal is hcp Ru.", "empty_sheet": {"cell": "W27S53", "unstrained_lattice_constant_A": 3.17, "faces_are_alike": false, "widest_straight_channel_radius_to_the_nuclei_A": 1.76, "cell_moment_muB": {"r²SCAN+rVV10": 0.0, "HSE06+rVV10": 0.0, "rev-vdW-DF2": 0.0, "RPBE": 0.0}, "highest_filled_and_lowest_empty_level_from_the_upper_vacuum_eV": {"r²SCAN+rVV10": [-5.93, -4.42], "HSE06+rVV10": [-6.2, -4.24]}, "about": "This is the lowest form that was found from starts near the plain cut. One whose atoms have hopped to other sites could be lower.", "largest_move_as_the_opening_relaxed_A": 0.14}, "free_atom_moment_muB": {"r²SCAN+rVV10": 4.0, "HSE06+rVV10": 4.0, "rev-vdW-DF2": 4.0, "RPBE": 4.0}, "energies": {"barrier_from_above_eV": {"r²SCAN+rVV10": 5.05, "HSE06+rVV10": 5.25, "rev-vdW-DF2": 4.66, "RPBE": 4.95}, "barrier_from_below_eV": {"r²SCAN+rVV10": 2.77, "HSE06+rVV10": 2.84, "rev-vdW-DF2": 2.6, "RPBE": 3.02}, "binding_energy_eV": {"r²SCAN+rVV10": 4.87, "HSE06+rVV10": 4.7, "rev-vdW-DF2": 4.98, "RPBE": 3.93}, "top_over_the_free_atom_eV": {"r²SCAN+rVV10": 0.18, "HSE06+rVV10": 0.55, "rev-vdW-DF2": -0.32, "RPBE": 1.02}, "deepest_minimum_over_the_solid_metal_eV": {"r²SCAN+rVV10": 1.8}, "top_over_the_solid_metal_eV": {"r²SCAN+rVV10": 6.85}, "deepest_minimum_over_an_adatom_on_the_perfect_sheet_eV": {"r²SCAN+rVV10": -2.34, "HSE06+rVV10": -2.47, "rev-vdW-DF2": -2.11, "RPBE": -2.0}, "top_over_an_adatom_on_the_perfect_sheet_eV": {"r²SCAN+rVV10": 2.71, "HSE06+rVV10": 2.78, "rev-vdW-DF2": 2.55, "RPBE": 2.95}}, "agreement": {"barrier_from_above": "The 4 functionals span 0.59 eV (12% of r²SCAN+rVV10's value), and agree on the sign.", "binding_energy": "The 4 functionals span 1.05 eV (22% of r²SCAN+rVV10's value), and agree on the sign.", "top_over_the_free_atom": "The 4 functionals span 1.34 eV (744% of r²SCAN+rVV10's value), and differ in sign."}, "rates": {"about": "log₁₀ of the passages a second of an atom at the upper landing, by Arrhenius's law with an assumed, and not calculated, attempt frequency of 10¹³ per second. It leaves out getting away on the far side, and the atom's leaving by easier ways.", "at_100_C": {"r²SCAN+rVV10": -55.2, "HSE06+rVV10": -57.9, "rev-vdW-DF2": -49.9, "RPBE": -53.9, "spread_in_decades": 8.0}, "at_400_C": {"r²SCAN+rVV10": -24.8, "HSE06+rVV10": -26.3, "rev-vdW-DF2": -21.9, "RPBE": -24.1, "spread_in_decades": 4.4}}, "landing_from_above": {"height_A": 1.94, "nearest_neighbours_A": {"W": [2.63, 2.63, 2.66]}, "guest_hirshfeld_moment_muB": 1.81, "guest_bader_charge_e": 0.05, "largest_move_of_a_sheet_atom_A": 0.05, "cell_moment_muB": {"r²SCAN+rVV10": 2.0, "HSE06+rVV10": 2.0, "rev-vdW-DF2": 2.0, "RPBE": 2.0}, "highest_filled_and_lowest_empty_level_from_the_upper_vacuum_eV": {"r²SCAN+rVV10": [-5.2, -4.12], "HSE06+rVV10": [-5.79, -3.74]}}, "landing_from_below": {"height_A": -2.71, "nearest_neighbours_A": {"S": [2.25, 2.25, 2.29], "W": [2.67]}, "guest_hirshfeld_moment_muB": 1.4, "guest_bader_charge_e": 0.4, "largest_move_of_a_sheet_atom_A": 0.2, "cell_moment_muB": {"r²SCAN+rVV10": 2.0, "HSE06+rVV10": 2.0, "rev-vdW-DF2": 2.0, "RPBE": 2.0}, "highest_filled_and_lowest_empty_level_from_the_upper_vacuum_eV": {"r²SCAN+rVV10": [-5.41, -4.78], "HSE06+rVV10": [-5.62, -4.53]}}, "top_of_the_path": {"height_A": -0.55, "nearest_neighbours_A": {"W": [2.2, 2.39, 2.59, 3.05], "S": [2.25, 2.37, 2.57]}, "guest_hirshfeld_moment_muB": 0.49, "guest_bader_charge_e": 0.0, "sheet_bonds_opened": ["S–W from 2.38 to 3.78 Å"], "largest_move_of_a_sheet_atom_A": 0.74, "cell_moment_muB": {"r²SCAN+rVV10": 2.0, "HSE06+rVV10": 2.0, "rev-vdW-DF2": 2.0, "RPBE": 2.0}, "highest_filled_and_lowest_empty_level_from_the_upper_vacuum_eV": {"r²SCAN+rVV10": [-5.37, -4.89], "HSE06+rVV10": [-5.66, -4.76]}, "energy_of_bending_the_sheet_alone_eV": 6.65}, "path": {"about": "From above to below, in r²SCAN+rVV10, without the finer mesh. Energies count from the landing from above, and the images' include the smearing's entropy.", "steps": [{"minimum_eV": 0.0, "height_A": 1.94, "nearest_neighbours_A": {"W": [2.63, 2.63, 2.66]}}, {"hop": "climbed", "top_eV": 5.0, "images_height_A": [1.94, 1.7, 1.1, 0.23, 0.13, -0.07, -0.55, -1.34, -1.43], "images_eV": [0.0, 0.65, 2.25, 4.5, 4.5, 4.82, 5.0, 3.58, 3.23], "images_cell_moment_muB": [2.0, 2.0, 0.0, 0.0, 0.0, 0.0, 2.0, 0.0, 0.0]}, {"minimum_eV": 3.23, "height_A": -1.43, "nearest_neighbours_A": {"W": [2.17, 2.71, 2.8], "S": [2.23, 2.25, 2.66]}}, {"hop": "climbed", "top_eV": 3.74, "images_height_A": [-1.43, -1.67, -1.99, -2.33, -2.6, -2.71], "images_eV": [3.23, 3.5, 3.74, 3.23, 2.54, 2.27], "images_cell_moment_muB": [0.0, 0.0, 0.0, 2.0, 2.0, 2.0]}, {"minimum_eV": 2.27, "height_A": -2.71, "nearest_neighbours_A": {"S": [2.25, 2.25, 2.29], "W": [2.67]}}], "crosses_this_far_from_the_axis_A": 1.3, "higher_paths_tops_eV": [5.23]}, "structures": {"about": "Cartesian positions in Å, from r²SCAN+rVV10, of the guest and of 24 of the sheet's atoms about its way.", "cell": [[14.265, 8.236, 0.0], [-14.265, 8.236, 0.0], [0.0, 0.0, 17.0]], "empty": ["W 3.14 -1.81 -0.03", "W 1.51 0.87 -0.09", "S 3.07 0.00 1.52", "S 3.16 0.02 -1.60", "W -1.51 0.87 -0.09", "S 0.00 0.00 -1.70", "W -3.16 3.64 0.00", "S -1.54 2.66 1.52", "S -1.60 2.73 -1.60", "W 0.00 3.63 -0.03", "S 1.54 2.66 1.52", "S 1.60 2.73 -1.60", "W -1.57 -4.56 0.00", "W -3.14 -1.81 -0.03", "S -1.54 -2.66 1.52", "S -1.56 -2.75 -1.60", "W 0.00 -1.75 -0.09", "S 1.54 -2.66 1.52", "S 1.56 -2.75 -1.60", "S -4.72 -2.72 1.56", "S -4.76 -2.75 -1.56", "W -4.73 0.92 0.01", "S -3.07 0.00 1.52", "S -3.16 0.02 -1.60"], "landing_from_above": ["Ru -0.03 -0.02 1.85", "W 3.16 -1.83 -0.03", "W 1.55 0.90 -0.08", "S 3.09 -0.01 1.54", "S 3.18 0.00 -1.60", "W -1.55 0.90 -0.08", "S 0.00 0.00 -1.66", "W -3.16 3.65 0.00", "S -1.55 2.69 1.52", "S -1.59 2.77 -1.60", "W 0.00 3.65 -0.03", "S 1.54 2.68 1.54", "S 1.59 2.76 -1.60", "W -1.58 -4.56 0.00", "W -3.17 -1.83 -0.03", "S -1.55 -2.66 1.53", "S -1.59 -2.76 -1.60", "W 0.00 -1.79 -0.09", "S 1.56 -2.68 1.52", "S 1.60 -2.76 -1.60", "S -4.74 -2.74 1.56", "S -4.77 -2.76 -1.57", "W -4.74 0.91 0.00", "S -3.09 -0.01 1.53", "S -3.19 0.00 -1.60"], "landing_from_below": ["Ru -1.66 0.96 -2.86", "W 3.14 -1.81 -0.03", "W 1.52 0.89 -0.10", "S 3.06 0.00 1.53", "S 3.18 0.02 -1.59", "W -1.52 0.88 -0.19", "S 0.08 -0.05 -1.78", "W -3.18 3.64 -0.02", "S -1.53 2.62 1.45", "S -1.59 2.89 -1.70", "W 0.03 3.63 -0.05", "S 1.53 2.66 1.52", "S 1.62 2.74 -1.61", "W -1.57 -4.56 0.01", "W -3.13 -1.84 -0.05", "S -1.54 -2.66 1.52", "S -1.56 -2.77 -1.61", "W -0.01 -1.76 -0.10", "S 1.53 -2.65 1.53", "S 1.57 -2.77 -1.59", "S -4.71 -2.72 1.56", "S -4.77 -2.78 -1.56", "W -4.74 0.93 -0.02", "S -3.04 0.02 1.44", "S -3.30 -0.07 -1.71"], "top_of_the_path": ["Ru -1.23 -0.46 -0.70", "W 3.29 -1.92 -0.15", "W 1.56 0.69 -0.28", "S 3.06 -0.10 1.41", "S 3.32 -0.02 -1.69", "W -1.90 1.44 0.18", "S 0.48 -0.32 -2.15", "W -3.27 3.84 0.12", "S -1.60 3.01 1.84", "S -1.73 2.98 -1.54", "W -0.09 3.69 0.04", "S 1.45 2.47 1.44", "S 1.49 2.70 -1.60", "W -1.54 -4.53 -0.07", "W -3.33 -1.85 -0.07", "S -1.40 -2.52 1.27", "S -1.59 -2.78 -1.74", "W 0.47 -2.12 -0.39", "S 1.73 -2.80 1.44", "S 1.94 -3.06 -1.87", "S -4.77 -2.74 1.61", "S -4.87 -2.77 -1.60", "W -4.82 0.98 0.08", "S -3.25 0.00 1.59", "S -3.33 0.08 -1.65"]}, "run_times": ["relaxation with r²SCAN+rVV10 in our DFT code (3 atoms): 5 s on 8 vCPUs (AMD EPYC).", "starting structures, relaxed by the learned potential PET-MAD-S 1.6 (80 atoms): 53 s on 4 vCPUs (AMD EPYC).", "r²SCAN+rVV10 relaxations in our DFT code, with searches for lower electronic states, 25 runs (80 to 81 atoms): 63 to 445 s each on 16 vCPUs (AMD EPYC).", "a search for resting places and paths, by the learned potential PET-MAD-S 1.6 (81 atoms): 1,439 s on 8 vCPUs (Intel Xeon).", "r²SCAN+rVV10 climbing elastic band in our DFT code, with a search for lower electronic states at its top, 6 runs (81 atoms): 660 to 2,912 s each on 16 vCPUs (AMD EPYC).", "single points in our DFT code, with searches for lower electronic states, by r²SCAN+rVV10, rev-vdW-DF2, RPBE, 5 runs (1 to 81 atoms): 30 to 823 s each on 16 vCPUs (AMD EPYC).", "HSE06+rVV10 single point in our DFT code, started from r²SCAN+rVV10's, with searches for lower electronic states, 5 runs (1 to 81 atoms): 26 to 55 s each on one H200.", "single points in our DFT code, with searches for lower electronic states, by r²SCAN+rVV10 (80 atoms): 333 s on 16 vCPUs (AMD EPYC).", "r²SCAN+rVV10 relaxation of the solid metal in our DFT code (2 atoms): 10 s on 8 vCPUs (AMD EPYC)."]}